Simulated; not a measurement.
{"formula": "BaGa2GeS6", "space_group": "P1", "property": "spontaneous polarisation and its reversal", "method": {"name": "r²SCAN, with a search for a non-polar structure from which the Berry phase could be followed, at 0 K", "program": "The DFT code, with our own scripts for that search", "known_error": "The error of these figures isn't known, since our tests against measurement counted no such run."}, "notes": ["Of six far references that were found, DFT was given only the two that a learned potential, PET-OMat, chose after relaxing each itself. No value here is the potential's.", "References were sought only in the crystal's primitive cell. An antipolar order that needs a larger cell wasn't tried, and could lie far lower, even below the crystal.", "The search can miss a real ferroelectric, as in our tests it did NaNO₂, which reverses by turning its groups.", "The remaining notes are on the crystal's structure and ground state.", "The gap in r²SCAN is typically 20 to 30% too narrow, by our tests."], "caution": "Some of these results are doubtful; see the notes after them.", "values": {"spontaneous_polarisation_μC_per_cm2": null, "switching_barrier_upper_bound_meV_per_atom": null, "polar_well_depth_upper_bound_meV_per_atom": null, "ideal_switching_field_upper_bound_MV_per_cm": null}, "structure": {"cell": {"a": 6.245, "b": 6.287, "c": 6.389, "alpha": 99.55, "beta": 102.36, "gamma": 99.21}, "sites": [["Ba", "1a", 0, 0, 0], ["Ga", "1a", 0.2026, 0.4759, 0.5876], ["Ga", "1a", 0.4652, 0.6126, 0.174], ["Ge", "1a", 0.6181, 0.1887, 0.4479], ["S", "1a", 0.1296, 0.5603, 0.2535], ["S", "1a", 0.2946, 0.1356, 0.5388], ["S", "1a", 0.4277, 0.7439, 0.8619], ["S", "1a", 0.5659, 0.2763, 0.1216], ["S", "1a", 0.748, 0.8777, 0.4159], ["S", "1a", 0.8837, 0.4138, 0.7164]], "relaxed_in": "r²SCAN", "starting_structure": "a calculated one from the Materials Project"}, "ground_state": {"method": "r²SCAN", "program": "dft", "energy_above_hull_meV_per_atom": 0, "magnetic_order": "none"}, "notes_on_the_results": {"notes": ["This run failed a check, so its figures are only in these notes, as calculated, and aren't given as values. The non-polar structure that was found is so distant that, without a firm path to it, it says little of the polar well.", "No polarisation or barrier is given. The reference is a non-polar structure halfway to the reversed crystal, but it has no gap, or one under 0.15 eV, in r²SCAN (whose gaps are usually too narrow). Each atom is taken straight to a nearby place of its kind in the reversed copy, so routes on which a group turns far, and most on which layers slide, aren't tried.", "Relaxed with its symmetry held, the reference has space group C2/m, and came out 423 meV per atom above the crystal.", "With its own axes and origin, it has a = 7.599 Å, b = 9.166 Å, c = 6.053 Å and beta = 109.41°, with Ba at 2a (0, 0, 0), Ga at 4f (0.25, 0.25, 0.5), Ge at 2b (0, 0.5, 0), S at 4i (0.2077, 0, 0.6315) and S at 8j (0.0794, 0.2972, 0.7841).", "The reference lies so high that it says little of how firmly the crystal is polar, and no depth is given for the polar well.", "The search found only far references, which take a large shear, or a shift of over 1.2 Å for some atom or 0.56 Å as a root mean square. A real crystal may well not switch by so long a route."]}, "run_times": {"this_property": ["The learned potential PET-OMat, screening of polarisation-switching paths (10 atoms, 6 paths): 27 s on 4 vCPUs (Intel Xeon).", "r²SCAN relaxation, 5 runs (10 atoms): from 7 s (80 k-points, 2 steps) to 23 s (560 k-points, 2 steps) on 16 vCPUs (AMD EPYC), summing to 76 s.", "r²SCAN single point (10 atoms, 180 k-points): 9 s on 16 vCPUs (AMD EPYC).", "Together these used 24 vCPU-minutes."]}}